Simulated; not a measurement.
{"formula": "Cu2AlBSe4", "space_group": "I-4", "property": "large polarons", "method": {"name": "r²SCAN, by Fröhlich's model and Feynman's solution of it, from the band masses, the Born charges and the vibrations at Γ", "program": "dft", "known_error": "In our tests on six simple semiconductors and halides, the electrons' coupling lay within 20% of the value that follows from measurements in five (listed by Devreese, arXiv:cond-mat/0004497) and was half of it in CuCl (whose measured phonon we took from memory), and holes, edges of d or f bands and compounds of Pb, Bi or Po weren't tested."}, "notes": ["Spin–orbit coupling is left out. Where an edge is made of the levels of Se, other than s levels, it can change that carrier's mass severalfold, and the other values change with the mass.", "Masses are in electron masses, at the polar phonons' energy from each band edge, and α is the Fröhlich coupling. The model leaves out short-range forces, which can trap a carrier whatever its α.", "The remaining notes are on the crystal's structure and ground state.", "r²SCAN puts Cu's and Ag's filled d levels too high, so such a compound's gap is typically 0.6 to 1.1 eV too narrow, and can close."], "structure": {"cell": {"a": 5.424, "c": 10.442}, "sites": [["Cu", "2a", 0, 0, 0], ["Cu", "2c", 0, 0.5, 0.25], ["Al", "2b", 0, 0, 0.5], ["B", "2d", 0, 0.5, 0.75], ["Se", "8g", 0.222, 0.2754, 0.8645]], "relaxed_in": "r²SCAN", "starting_structure": "a calculated one from the Open Quantum Materials Database"}, "values": {"electron_frohlich_coupling": 0.164, "electron_polaron_binding_meV": 7.1, "electron_polaron_mass_m_e": 0.17, "hole_frohlich_coupling": 0.353, "hole_polaron_binding_meV": 15, "hole_polaron_mass_m_e": 0.83, "mean_longitudinal_polar_phonon_meV": 43}, "ground_state": {"method": "r²SCAN", "program": "dft", "energy_above_hull_meV_per_atom": 35, "magnetic_order": "none"}, "notes_on_the_results": {"notes": ["ε∞ is 7.82 and ε₀ is 9.47, and 1/ε∞ − 1/ε₀, as a mean over directions, is 0.0222. The longitudinal polar modes that screen most lie between 22 and 68 meV. One mean stands for them only roughly.", "Electrons, at Γ: the conductivity mass is 0.17, and α uses ⟨√m⟩² = 0.16. Summed over the polar modes, α is 0.16, and with a mean phonon of 43 meV the length √(ħ/2mω) is 23.2 Å. The polaron is bound by 7.1 meV, and its mass is 0.17.", "Holes, at Γ: the conductivity mass is 0.78, and α uses ⟨√m⟩² = 0.76. Summed over the polar modes, α is 0.35, and with a mean phonon of 43 meV the length √(ħ/2mω) is 10.8 Å. The polaron is bound by 15.2 meV, and its mass is 0.83. With the band's anisotropy, the coupling adds to the polaron's mass, to first order, as α = 0.39 would in a round band. By direction and band, the masses run from about 0.25 to 1.2 or more, so one mass stands for them only roughly.", "Each band within 0.12 eV of an edge is calculated out to 0.4 Å⁻¹ from it, and interpolated smoothly between the calculated directions. The conductivity mass is from the carriers' mean squared speed in those bands, by Boltzmann's weights. Their kT is set to two fifths of the phonons' energy, so that a parabolic band's current would be carried at that energy.", "For the coupling and the range of masses, a band is taken as a parabola in each direction, which understates α and the polaron's mass where it flattens further out. Where it doesn't reach the phonons' energy, the parabola is fitted where it comes nearest to that, and is rough. In the coupling, a split-off band counts by its Boltzmann factor at 300 K, or is left out if it's over 0.04 eV away and flat in some direction. A polaron's mass is the conductivity mass times the factor that Feynman's whole solution gives for the ellipsoid that best fits its band."]}, "run_times": {"this_property": ["r²SCAN DFPT Γ-point phonons, permittivity and Born charges with their ground state (8 atoms, 5×5×5 k-mesh, further k-points of its own for the field's response): 35 s on 16 vCPUs (AMD EPYC).", "r²SCAN single point with band energies, 3 runs (8 atoms, 75 k-points): from 7 s (bands at 5 k-points) to 74 s (bands at 169 k-points) on 4 vCPUs, summing to 97 s.", "Together these used 16 vCPU-minutes."]}}